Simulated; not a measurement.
{"formula": "Ni9CuSn2", "space_group": "P4/mmm", "property": "Mössbauer parameters", "of": {"nucleus": "119Sn"}, "method": {"name": "r²SCAN", "program": "dft", "known_error": "In our tests its isomer shifts missed 27 measured ones by 0.12 mm/s on average, and its splittings were typically a quarter off, and too large for tin(II)."}, "notes": ["The parameters are for atoms at rest. Velocities are for the γ ray of 23.87 keV.", "The hyperfine field rests on the calculated magnetic order, leaves out its orbital and dipolar parts, and isn't given as a value. At Sb in Pd₂MnSb it was 15% too large (Phys. Rev. C 13, OSTI 7362589).", "The isomer shift is against CaSnO₃ or SnO₂, from the density at the nucleus by a straight line that is fitted to the measured shifts of 27 sites. How well it ranks similar crystals hasn't been tested.", "The values leave out spin–orbit coupling.", "The remaining notes are on the crystal's structure and ground state.", "r²SCAN can give a metal moments that are too large, or that the real one lacks, and can choose the wrong order."], "caution": "The crystal's structure or ground state is in some doubt; see the notes after the results.", "values": {"sites": {"Sn": {"isomer_shift_mm_per_s": 1.36, "quadrupole_splitting_mm_per_s": 0, "contact_hyperfine_field_T": null}}}, "structure": {"cell": {"a": 3.654, "c": 10.75}, "sites": [["Ni", "1a", 0, 0, 0], ["Ni", "2e", 0, 0.5, 0.5], ["Ni", "2g", 0, 0, 0.3289], ["Ni", "4i", 0, 0.5, 0.1528], ["Cu", "1c", 0.5, 0.5, 0], ["Sn", "2h", 0.5, 0.5, 0.3248]], "relaxed_in": "r²SCAN", "starting_structure": "a calculated one from the Alexandria database"}, "ground_state": {"method": "r²SCAN", "program": "dft", "energy_above_hull_meV_per_atom": 45, "magnetic_order": "ferromagnetic", "kind_of_order_is_decided_in_this_method": false}, "notes_on_the_results": {"notes": ["At Sn the calculation gives a contact hyperfine field of +6.6 T, counted as positive along the crystal's net spin moment.", "By Löwdin's projections, Sn's valence shell holds 1.45 s and 3.08 p electrons. These counts move charge from anions to cations, so they compare only between sites with like neighbours, and to about 0.03 electron. In a few test crystals an s electron was worth about +3.6 mm/s of shift, and a p electron −0.4.", "The remaining notes are on the crystal's structure and ground state.", "The magnetic order is undecided, since the lowest states are too close to rank with confidence."]}, "run_times": {"this_property": ["r²SCAN single point with electric field gradients, 2 runs (12 atoms, spin-polarised): 51 s (1,296 k-points) and 82 s (588 k-points) on 16 vCPUs.", "r²SCAN single point (12 atoms, 784 k-points, spin-polarised): 1.9 min on 16 vCPUs (Intel Xeon).", "Together these used 66 vCPU-minutes."]}}